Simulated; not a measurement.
{"material": "amorphous Zn₇₀Sn₁₈In₁₂ oxide", "family": "amorphous oxide semiconductors", "design": {"base": "Zn", "second": "Sn", "second_percent": 18, "third": "In", "third_percent": 12, "fourth": null, "fourth_percent": 0}, "nominal_atomic_percent": {"In": 5.36, "O": 55.36, "Sn": 8.04, "Zn": 31.25}, "method": "The learned potential PET-MAD-S 1.6 cooled 6 melts of about 103 atoms (starting temperature 2300 to 3200 K) at 52 to 630 K/ps, with its pressure corrected to DFT's, to 45% of their starting temperature, and then to 300 K in a few ps. r²SCAN+rVV10 then relaxed each glass's atoms and volume at 0 K. Springs kept the hot anions from pairing. So fast a quench leaves more disorder than a real glass has, and the composition may really crystallise or unmix. VASP then calculated the cells in r²SCAN+rVV10 at one k-point, without spin. A cell counts as relaxed if no force is over 0.15 eV/Å. A learned potential proposes how the ions follow a strain or a field, and directions in which it slides are pinned. That can leave one cell's modulus a fifth too high. The moduli are Voigt's averages, an upper bound. Neighbours are counted within 1.32 times the cation's usual distance to its three nearest anions, and their means are over the cations. The mean bond length averages each kind of bond's median. The formation energy is from the elements' crystals and molecules, whose runs had their own cutoff and k-meshes, with no correction. The electrons' responses are plain r²SCAN's. ε∞ is from our DFT code, by perturbation theory on a 3×3×3 mesh, with the cells as VASP had relaxed them. The ions' part of κ is VASP's, with Born charges from a finite field at one k-point. The spectrum is VASP's, of independent electrons on a 3×3×3 mesh, with the empty bands raised by HSE06's shift. Tauc's line is fitted where α is 30,000 to 200,000 per cm, and no gap is given where it ends well below the cells' lowest transitions. The index is at 633 nm, from our DFT code's ε∞, with that spectrum's dispersion.", "check_against_measurements": {"summary": "Against measurements on dense films and bulk glasses of oxides and oxynitrides, this method's mean error, and its root-mean-square error in a change, were: density 1% low and 5% (45 cases); Young's modulus 18% low and 21% (29 cases); index 1% high and 3% (34 cases); dielectric constant κ 3% low and 37% (76 cases); Tauc gap 13% low and 23% (31 cases, and 1 with no value). Over amorphous materials of all sorts, they were 1% high and 2% for 50 bond lengths, and 1% high and 13% for 53 coordination numbers. No formation energy or thermal conductivity was compared. Those cases had ε∞ from VASP's finite field at one k-point, so the index and κ with our DFT code's ε∞ haven't been compared with measurements.", "properties": {"density": {"bar": "met", "least_change_taken_as_resolved": "12%"}, "Young's modulus": {"bar": "missed, with an error in a change of 21% (23% among films), against a bar of 11% and 64% for predicting no change", "least_change_taken_as_resolved": "26%"}, "refractive index": {"bar": "missed, with an error in a change of 4.1% among films, against a bar of 3.5% and 19% for predicting no change", "least_change_taken_as_resolved": "7%"}, "dielectric constant κ": {"bar": "missed, with an error in a change of 37% (45% among films), against a bar of 15% and 90% for predicting no change", "least_change_taken_as_resolved": "57%"}, "mean bond length": {"bar": "missed, with an error in a change of 2.7% among films, against a bar of 2% and 22% for predicting no change", "least_change_taken_as_resolved": "4%"}, "mean coordination number": {"bar": "missed, with an error in a change of 13% (15% among films), against a bar of 10% and 69% for predicting no change", "least_change_taken_as_resolved": "17%"}}}, "density_g_per_cm3": {"mean": 6.074, "standard_error": 0.046, "cells": 6}, "youngs_modulus_gpa": {"mean": 104.98, "standard_error": 2.225, "cells": 6}, "refractive_index": {"mean": 2.16, "standard_error": 0.011, "cells": 4}, "static_dielectric_constant": {"mean": 14.351, "standard_error": 0.638, "cells": 4}, "mean_coordination": {"mean": 4.687, "standard_error": 0.023, "cells": 6}, "mean_bond_length_angstrom": {"mean": 2.034, "standard_error": 0.002, "cells": 6}, "formation_energy_ev_per_atom": {"mean": -1.635, "standard_error": 0.007, "cells": 6}, "reuss_lower_bound_on_youngs_modulus_gpa": 94.944, "neighbours": {"In": {"O": {"number": 5.559, "median_distance_angstrom": 2.172}}, "O": {"In": {"number": 0.554, "median_distance_angstrom": 2.172}, "Sn": {"number": 0.827, "median_distance_angstrom": 2.065}, "Zn": {"number": 2.399, "median_distance_angstrom": 1.992}}, "Sn": {"O": {"number": 5.755, "median_distance_angstrom": 2.065}}, "Zn": {"O": {"number": 4.26, "median_distance_angstrom": 1.992}}}, "notes_on_the_results": {"remarks": ["1 of the 6 melts showed Bragg peaks at first, and ended amorphous only when cooled again, faster.", "HSE06's highest filled and lowest empty levels at Γ, which may be a defect's, lie 2.33, 2.33, 2.23, 2.08 eV apart in the cells. It puts the six levels on each side of the gap 1.22 eV further apart, on average, than r²SCAN does.", "No Tauc gap is given, since the fitted line ends below the cells' lowest transitions.", "The cells' own indices are 2.149, 2.165, 2.137, 2.189, and those cells' mean density is 6.051 g/cm³."]}, "run_times": ["r²SCAN response to a field in our DFT code, 4 runs (101 to 103 atoms): 27 to 35 s each on one H100."]}